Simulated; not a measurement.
{"formula": "BaAg2S2", "space_group": "P-3m1", "property": "Seebeck coefficient against doping and temperature", "of": {"carriers": "holes"}, "method": {"name": "Boltzmann equation at a constant relaxation time, on r²SCAN's bands with spin–orbit coupling", "program": "The DFT code and BoltzTraP2 26.3.1"}, "notes": ["BoltzTraP2 interpolated the bands from 122 k-points that symmetry leaves distinct, and misses further points near the edges by about 2 meV.", "Each mass is that of one parabolic band with as many holes and the same conductivity or Seebeck coefficient.", "The values without an axis are for grains of all orientations side by side.", "While one sign of carrier conducts, the coefficient depends on how the relaxation time changes with energy, and not on its length. The second set of values has scattering in proportion to the density of states, which in doped crystals missed measurements by more, nearly always falling short, and sometimes had the wrong sign.", "Doping only moves the Fermi level in the static crystal's bands, which is crude at 10²¹ per cm³. Phonon drag and polarons are left out, and whether the crystal can be so doped or so heated isn't calculated.", "The remaining notes are on the crystal's structure and ground state.", "A real form can lie above another if it is made at high pressure or temperature. DFT can also misrank two forms, as r²SCAN puts rutile above anatase, and hcp Co above bcc.", "r²SCAN puts Cu's and Ag's filled d levels too high, so such a compound's gap is typically 0.6 to 1.1 eV too narrow, and can close."], "caution": "Some of these results are doubtful; see the notes after them.", "structure": {"cell": {"a": 4.385, "c": 7.241}, "sites": [["Ag", "2d", "1/3", "2/3", 0.3764], ["Ba", "1a", 0, 0, 0], ["S", "2d", "1/3", "2/3", 0.7441]], "relaxed_in": "r²SCAN", "starting_structure": "a measured one from the Crystallography Open Database"}, "values": {"net_doping_per_cm3": [1e+18, 1e+19, 1e+20, 1e+21], "seebeck_coefficient_microvolt_per_K": {"300 K": [560, 364, 185, 94], "600 K": [700, 502, 312, 157], "900 K": [772, 576, 380, 200]}, "seebeck_coefficient_with_scattering_by_density_of_states_microvolt_per_K": {"300 K": [482, 287, 108, 48], "600 K": [595, 398, 209, 81], "900 K": [624, 472, 279, 118]}, "seebeck_coefficient_by_axis_microvolt_per_K": {"a": {"300 K": [553, 356, 176, 94], "600 K": [692, 495, 305, 157], "900 K": [770, 573, 378, 201]}, "c": {"300 K": [583, 387, 212, 95], "600 K": [718, 521, 328, 156], "900 K": [778, 581, 384, 197]}}, "conductivity_over_relaxation_time_1e18_per_ohm_m_s": {"300 K": [0.029, 0.29, 2.7, 22], "600 K": [0.024, 0.24, 2.3, 21], "900 K": [0.021, 0.21, 2.1, 20]}, "conductivity_over_relaxation_time_by_axis_1e18_per_ohm_m_s": {"a": {"300 K": [0.033, 0.33, 3.0, 22], "600 K": [0.026, 0.25, 2.5, 22], "900 K": [0.022, 0.22, 2.2, 21]}, "c": {"300 K": [0.021, 0.21, 2.1, 22], "600 K": [0.021, 0.21, 2.1, 21], "900 K": [0.02, 0.2, 2.0, 19]}}, "undoped_seebeck_coefficient_microvolt_per_K": {"900 K": -490}, "undoped_seebeck_coefficient_with_scattering_by_density_of_states_microvolt_per_K": {"900 K": -752}, "undoped_seebeck_coefficient_by_axis_microvolt_per_K": {"a": {"900 K": -485}, "c": {"900 K": -500}}, "undoped_conductivity_over_relaxation_time_1e18_per_ohm_m_s": {"900 K": 0.0016}, "undoped_conductivity_over_relaxation_time_by_axis_1e18_per_ohm_m_s": {"a": {"900 K": 0.0016}, "c": {"900 K": 0.0015}}, "undoped_carriers_of_each_sign_per_cm3": {"900 K": 1.2e+16}, "fermi_level_below_the_valence_band_top_eV": {"300 K": [-0.1, -0.04, 0.03, 0.16], "600 K": [-0.27, -0.15, -0.03, 0.13], "900 K": [-0.48, -0.3, -0.11, 0.09]}, "conductivity_mass_in_electron_masses": {"300 K": [0.96, 0.97, 1.0, 1.3], "600 K": [1.2, 1.2, 1.2, 1.3], "900 K": [1.3, 1.3, 1.3, 1.4]}, "seebeck_mass_in_electron_masses": {"300 K": [1.7, 1.7, 1.8, 3.4], "600 K": [2.5, 2.5, 2.6, 3.2], "900 K": [2.9, 2.9, 3.0, 3.2]}, "highest_power_factor_over_relaxation_time_1e10_W_per_m_K2_s": {"300 K": 19, "600 K": 53, "900 K": 80}, "doping_at_that_power_factor_per_cm3": {"300 K": 1e+21, "600 K": 1e+21, "900 K": 1e+21}, "seebeck_coefficient_at_that_power_factor_microvolt_per_K": {"300 K": 94, "600 K": 157, "900 K": 200}, "with_a_coefficient_of_at_least_100_microvolt_per_K": {"highest_power_factor_over_relaxation_time_1e10_W_per_m_K2_s": {"300 K": 18}, "doping_at_that_power_factor_per_cm3": {"300 K": 8e+20}, "seebeck_coefficient_at_that_power_factor_microvolt_per_K": {"300 K": 101}}, "gap_of_these_bands_eV": 1.37}, "ground_state": {"method": "r²SCAN", "program": "dft", "energy_above_hull_meV_per_atom": 26, "magnetic_order": "none"}, "notes_on_the_results": {"notes": ["The bands have a gap of 1.37 eV, against a gap of 1.38 eV without spin–orbit coupling.", "Within 0.3 eV of their top, the valence bands have maxima at Γ (one valley, shared by 2 bands).", "At 900 K and light doping, the undoped crystal's own electrons and holes shrink the second set's values, which then hang on the gap.", "The undoped values hang on the gap, and the coefficient above all on the assumption that electrons and holes have the same relaxation time. At 900 K they hold only for a perfect crystal, since a real one's defects can outnumber so few carriers. At 900 K the coefficient can be tens of μV/K off, since the sums count no state over 18 kT from the Fermi level. At 300 and 600 K the gap is too wide for the sums to give them.", "The highest power factor is sought among the dopings of 10¹⁷ to 10²¹ per cm³ that give the coefficient the carriers' own sign, and leave the Fermi level within 0.5 eV of the gap. At 300, 600 and 900 K it is still rising at one of those limits. At 300 K its coefficient is under 100 μV/K in size, so the carriers' own conduction of heat would leave a poor thermoelectric.", "The remaining notes are on the crystal's structure and ground state.", "The crystal lies 26 meV per atom above another structure of this formula, one from our own calculations in space group R-3."], "on_the_method": {"known_error": "In our only tests with gaps over 1 eV in r²SCAN, on three oxides and TiCoSb, whose gaps reach 2.2 eV, it fell short of all 14 measured coefficients, typically by a third."}}, "run_times": {"this_property": ["r²SCAN+SOC single point with band energies, 2 runs (5 atoms, 108 k-points): 17 s (bands at 26 k-points) and 21 s (bands at 44 k-points) on 4 vCPUs (AMD EPYC).", "r²SCAN+SOC single point with band energies (5 atoms, 108 k-points, bands at 72 k-points): 11 s on 16 vCPUs (AMD EPYC).", "BoltzTraP2, band interpolation and Boltzmann transport (5 atoms, 6 bands, 122 irreducible k-points): 5 s on 4 vCPUs (Intel Xeon).", "BoltzTraP2, band interpolation and search for valleys (5 atoms, 6 bands, 122 irreducible k-points): 3 s on 4 vCPUs (Intel Xeon).", "Together these used 6.0 vCPU-minutes."]}}